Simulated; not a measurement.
{"fragment": "H2", "formula": "H2", "covered_by": "CHC*, 4 in the cell, or 4.0 a nm²", "face": "Rh(111)", "about": "Part of a network of reactions for the thermal atomic layer deposition of Rh on itself. The slab was cut from the crystal at rev-vdW-DF2's lattice (a = 3.811 Å), and is 6.6 Å thick, with its lowest 50% of atoms held. In rev-vdW-DF2's tests of this slab with Cl, CO and an adatom, a finer k-mesh than the energies' moved an energy of adsorption by up to 0.01 eV (0.6%), a wider cell (where the site was the same) by 0.04 eV (2.1%), and more held layers by 0.06 eV (3.0%), where the percentages are of those energies' mean size. The clean slab has no moment in rev-vdW-DF2, but r²SCAN+rVV10 has a magnetic state that is 3 meV an atom lower, which isn't used.", "method": "Plane-wave PAW DFT in our DFT code. rev-vdW-DF2 made the structures and vibrations, from starts that learned potentials proposed, and r²SCAN+rVV10, optB88-vdW and RPBE are single points on those structures. optB88-vdW is close kin to rev-vdW-DF2, so their agreement shows little. RPBE has no dispersion, so it binds large fragments too weakly, to the slab and to each other. A star marks what is adsorbed. Energies are electronic, with no zero-point energy unless they say so. PET-MAD ran with D3 dispersion. The slab is Rh64, with its lowest 32 atoms held, in a cell of 1.01 nm² by 22.5 Å, with a dipole correction. Its k-mesh is 2×2 shifted for structures and 3×3 shifted for energies, which are extrapolated from a Gaussian smearing of 0.2 eV. Each energy had a search for lower electronic states. rev-vdW-DF2's also tested for a magnet, and the other methods have spin only where it found one. In a bond or a structure the slab's atoms are marked (s) and the layer's (l), and z is from the slab's highest atom under the layer alone. Atoms count as bonded within 1.22 times the sum of their covalent radii plus 0.1 Å, and hollows of different stacking aren't told apart. Wavenumbers are with the slab held still, so by the reduced mass the stretch of a bond to one of its atoms is too low, by up to about half where that atom is much the lighter. The layer is held still too, so the stretch of a heavy atom's bond to one of its light atoms can be several times too low. The layer's copies are spectators, and whatever the equation names is added to them. Every structure has that same count, which stay whole on the slab but are arranged anew, and its energy is taken against the layer alone, as its own search arranged it, which needn't be the lowest way. What is added can squeeze the spectators into the rest of a small cell, which can cost more than on a wide face at this coverage. Only a metal atom that is added, bare or in a complex, may bond to spectators, and not if one of its ligands is their like. Any other bond to one counts as another species, and so as another step. Whether such a layer would form, or last at a process's temperature, isn't tested here.", "the_layer_alone_in_rev-vdW-DF2": {"copies_by_their_bonds": {"C to 2 Rh; C to 3 Rh": 2, "C to 3 Rh (×2)": 2}, "it_rebuilds_the_face": "It moves atoms of the slab by up to about 0.9 Å."}, "known_errors": ["Against 9 binding energies of H, O and small molecules on Ru, Rh and Ir, derived from measurements, the mean absolute error was 0.33 eV (29% of the mean size) in rev-vdW-DF2, 0.49 (43%) in r²SCAN+rVV10, 0.33 (29%) in optB88-vdW and 0.29 (25%) in RPBE. In rev-vdW-DF2, all of them were too strong. RPBE's error is mostly that of NH₃ and two alkanes, which it binds too weakly or not at all. In rev-vdW-DF2, 7 differences between them of over 0.2 eV (0.61 on average) were 25% off, and 100% had the right sign. So rev-vdW-DF2 missed our pass mark (0.2 eV and 25%, with differences under 50% off and 85% right in sign). Trends between faces are barely tested. No measured case had a halogen, a precursor or a large ligand, or was on Mo or a compound.", "That check is of clean faces. Among spectators only two values were checked, water's binding among O on Ru and CO's barrier to burning among O on Rh (with 0.44 of a layer, against the measured 0.5), and the mean absolute error was 0.18 eV (20% of the mean size) in rev-vdW-DF2, 0.33 (37%) in r²SCAN+rVV10, 0.18 (21%) in optB88-vdW and 0.27 (30%) in RPBE. These are too few for a pass.", "A lower arrangement may exist. A fragment that is no step's reactant has seldom had such a start.", "Of 161 random states and tops on covered faces, a search twice as long from another seed found one lower by over 0.1 eV for 29 (18%), by 1.12 eV at most, and only a higher one for 25. It found one for 1 of the 2 that had none.", "In 14 random cases with no spin in the narrower cells, VASP's r²SCAN+rVV10 gave the saddles' heights over their two ends within 0.008 eV of this program's on average (1.0% of their mean size), and 0.04 eV at worst."], "search": "The learned potential PET-MAD relaxed 112 starts, and then 64 changes to the lowest. The starts brought the free molecule down onto the layer or into a hole in it, or took its poses from the clean face, so a lower form may lie behind a barrier. Some were set aside, as it broke up (4 starts). Another learned potential relaxed the lowest again. DFT relaxed 6 of the proposed structures.", "reaction": "H2(g) → H2*", "its_energy_eV": {"covered": {"rev-vdW-DF2": -0.29, "r²SCAN+rVV10": -0.45, "optB88-vdW": -0.23, "RPBE": -0.02, "range": "0.43 eV, 174% of their mean size (0.22 eV without RPBE)", "signs": "too near zero to tell"}, "clean": {"rev-vdW-DF2": -0.47, "r²SCAN+rVV10": -0.65, "optB88-vdW": -0.39, "RPBE": -0.22}}, "rise_from_the_clean_face_eV": {"rev-vdW-DF2": 0.18, "r²SCAN+rVV10": 0.2, "optB88-vdW": 0.15, "RPBE": 0.2, "range": "0.05 eV, 27% of their mean size (0.05 eV without RPBE)", "signs": "agree"}, "entrance": "PET-MAD pressed the molecule through the layer onto the slab and lifted it off in several ways, and DFT relaxed only the highest point of the lowest one or two, with the height of its centre held and springs that keep its bonds from stretching far, which can raise it. A point whose layer then moved by over 0.8 Å is passed over, so the easiest way in may be lower. It lay 4.2 Å from the slab, and at -0.06 eV against the free molecule in rev-vdW-DF2. So no clear barrier over the gas was seen, but the potential may hide one further in.", "in_rev-vdW-DF2": {"bonded": "H to 1 Rh (×2)", "bonded_on_the_clean_face": "H to 1 Rh (×2)", "bonds_to_the_slab_Å": {"H1–Rh(s)": [1.7], "H2–Rh(s)": [1.7]}, "own_bonds_Å": {"H1–H2": 0.91}, "bader_charge_e": 0.02, "bader_charges_e": {"H1": 0.0, "H2": 0.02}, "work_function_eV": {"the_layer_alone": 4.66, "with_it": 4.56}, "wavenumbers_cm-1": "233 303 394 795 1696 2415", "to_the_nearest_spectators_Å": ["H1–C(l) 2.96", "H2–C(l) 2.98", "H2–C(l) 3.12"], "structure_Å": "H1 0.00 0.00 0.88; H2 0.34 0.85 0.82; Rh(s) 0.10 0.32 -0.78; C(l) 0.26 -2.94 0.69; C(l) 2.92 2.32 0.81; C(l) -2.61 1.88 0.70"}, "doubts": ["Some of these results are doubtful; see the notes after them."], "notes_on_the_results": {"doubts": ["H2*, with the layer, moves an atom of the slab by about 0.99 Å, so it doesn't simply lie on the face as that was cut.", "In rev-vdW-DF2 1 of 6 starts of H2* didn't stay as they were. The lowest of those became 2 H*, 0.25 eV below the given state, which may be short-lived.", "On PET-MAD 30 of 40 starts of H2* on the clean face broke up, so it may split as it lands. Its state is only the lowest that stayed whole."]}, "run_times": ["a search for a fragment's layers with the learned potential PET-MAD (97 atoms): 1,938 s on 16 vCPUs (AMD EPYC).", "anneals by molecular dynamics, and relaxations with a learned potential, and not DFT (76 atoms): 111 s on one shared H100.", "relaxations with a learned potential, and not DFT, 2 runs (76 to 78 atoms): 1 s each on one shared H100.", "rev-vdW-DF2 relaxation of a slab in our DFT code, 10 runs (76 to 78 atoms): 57 to 490 s each on 16 vCPUs (AMD EPYC, Intel Xeon).", "rev-vdW-DF2 single point on a slab in our DFT code, with a search for lower electronic states, 6 runs (76 to 78 atoms): 22 to 731 s each on 16 vCPUs (AMD EPYC, Intel Xeon).", "a search for a fragment's poses with the learned potential PET-MAD (66 atoms): 152 s on 16 vCPUs (AMD EPYC).", "a search for a fragment's poses among spectators with the learned potential PET-MAD (78 atoms): 796 s on 16 vCPUs (Intel Xeon).", "r²SCAN+rVV10 single point on a slab in our DFT code, with a search for lower electronic states, 4 runs (76 to 78 atoms): 105 to 209 s each on 16 vCPUs (AMD EPYC, Intel Xeon).", "optB88-vdW single point on a slab in our DFT code, with a search for lower electronic states, 4 runs (76 to 78 atoms): 51 to 193 s each on 16 vCPUs (AMD EPYC, Intel Xeon).", "RPBE single point on a slab in our DFT code, with a search for lower electronic states, 4 runs (76 to 78 atoms): 37 to 137 s each on 16 vCPUs (AMD EPYC, Intel Xeon).", "rev-vdW-DF2 force constants of an adsorbate by finite differences in our DFT code (78 atoms): 159 s on 16 vCPUs (AMD EPYC).", "rev-vdW-DF2 relaxation with a molecule's height held in our DFT code, with the learned potential PET-MAD choosing the steps, 2 runs (78 atoms): 88 to 108 s each on 16 vCPUs (AMD EPYC, Intel Xeon)."]}